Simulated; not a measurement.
{"formula": "RbCO2F", "space_group": "P2_1/m", "property": "electric field gradients and quadrupole couplings", "method": {"name": "r²SCAN", "program": "dft", "known_error": "In our tests on 74 crystals, 83 quadrupole couplings of various elements lay typically 10% from the measured ones, and within 25% four times in five, though small ones can be far off."}, "notes": ["The gradients are for atoms at rest. Vzz is the tensor's principal value of largest size. A coupling is the size of eQVzz/h, for the isotope's tabulated quadrupole moment Q (Stone, IAEA, INDC(NDS)-0833, 2021).", "The remaining notes are on the crystal's structure and ground state.", "The gap in r²SCAN is typically 20 to 30% too narrow, by our tests."], "structure": {"cell": {"a": 4.685, "b": 5.721, "c": 7.102, "beta": 107.21}, "sites": [["Rb", "2e", 0.0917, 0.25, 0.2752], ["C", "2e", 0.4809, 0.25, 0.7356], ["O", "4f", 0.385, 0.052, 0.6967], ["F", "2e", 0.7972, 0.25, 0.8559]], "relaxed_in": "r²SCAN", "starting_structure": "a calculated one, made by putting other elements into a structure from the Materials Project or the Crystallography Open Database and relaxing it with the learned potential PET-OMat"}, "values": {"sites": {"Rb": {"Vzz_1e21_V_per_m2": 3.34, "asymmetry": 0.73, "Vzz_axis": "at 80° to its shortest bond (to O)", "isotope": "87Rb", "quadrupole_coupling_size_MHz": 10.8, "highest_NQR_line_MHz": 5.85}, "C": {"Vzz_1e21_V_per_m2": -3.8, "asymmetry": 0.12}, "O": {"Vzz_1e21_V_per_m2": -11.9, "asymmetry": 0.72, "isotope": "17O", "quadrupole_coupling_size_MHz": 7.35, "highest_NQR_line_MHz": 2.04}, "F": {"Vzz_1e21_V_per_m2": 21.3, "asymmetry": 0.27}}}, "ground_state": {"method": "r²SCAN", "program": "dft", "energy_above_hull_meV_per_atom": 14, "magnetic_order": "none"}, "run_times": {"this_property": ["r²SCAN single point with electric field gradients (10 atoms, 200 k-points): 18 s on 4 vCPUs (Intel Xeon)."]}}